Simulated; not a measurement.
{"formula": "YRu2Ga2B", "space_group": "P4/mmm", "property": "optical response and colour of a metal", "method": {"name": "r²SCAN", "program": "dft", "known_error": "In our tests on 21 metals, its reflectance near 633 nm missed the measured one by 4 percentage points in the median, but by 19 to 28 in copper, TiN and AuAl₂, and in an earlier test by 38 in VN."}, "notes": ["The spectrum is that of independent particles, without local fields or spin–orbit coupling. The free electrons' damping isn't calculated, but taken as 0.1 eV. The transitions between bands are smeared by 0.1 eV, and their lifetimes, which would smooth peaks and dips, are left out.", "A reflectance is a flat surface's at normal incidence, and the colour is that of its mirror reflection in daylight. They and ε are means over polarisations. The film is free-standing and has that mean ε, and the sunlight is AM1.5G. The sphere is far smaller than the wavelength, and a value for a range is a mean over photon energy. The dip is the lowest clear local minimum from 390 to 750 nm, and its place is only rough.", "The lowest plasmon is taken as the first energy at which ε₁ rises through zero with an ε₂ under 2, or under 5 if that zero is sharp. The strongest peak of energy loss can lie far higher. Over 8 eV ε₁ often grazes zero, so the plasmon can be many eV wide, and another zero could have counted. Its energy hasn't been tested against measurement."], "values": {"unscreened_plasma_energy_of_free_electrons_eV": 3.38, "polarisation_of_plasmon_and_onset": "none, as they are those of the mean ε", "lowest_plasmon_eV": 15.84, "interband_onset_eV": null, "reflectance_percent": {"450 nm": 38, "550 nm": 43, "633 nm": 44, "650 nm": 44}, "permittivity_at_633_nm": {"ε1": 4.1, "ε2": 14}, "dip_in_reflectance": {"wavelength_nm": 480, "reflectance_percent": 37}, "interband_ε2": {"0.5 eV": 48, "0.75 eV": 44, "1 eV": 36, "1.25 eV": 21, "1.5 eV": 14, "2 eV": 14, "3 eV": 14, "5 eV": 9.7}, "colour_CIELAB": {"L*": 71, "a*": 2, "b*": 5, "C*": 5}, "sunlight_absorbed_by_an_opaque_piece_percent": 50, "daylight_through_a_10_nm_film_percent": 33, "width_of_hyperbolic_range_eV": 0.0, "absorption_of_a_small_sphere_in_water_um2_per_um3": {"400 to 700 nm": 15, "700 to 1350 nm": 7.4}, "mean_interband_ε2_from_800_to_2500_nm": 32}, "structure": {"cell": {"a": 4.159, "c": 5.408}, "sites": [["Y", "1a", 0, 0, 0], ["Ru", "2e", 0, 0.5, 0.5], ["Ga", "2h", 0.5, 0.5, 0.2284], ["B", "1b", 0, 0, 0.5]], "relaxed_in": "r²SCAN", "starting_structure": "a calculated one, made by putting other elements into a structure from the Materials Project or the Crystallography Open Database and relaxing it with the learned potential PET-OMat"}, "ground_state": {"method": "r²SCAN", "program": "dft", "energy_above_hull_meV_per_atom": 0, "magnetic_order": "none"}, "notes_on_the_results": {"notes": ["The DFT code found the electrons' ground state again for the spectrum, with its own PAW datasets, at the structure that an earlier build had relaxed. The spectrum's ε₁ includes, at each photon energy, the part from the empty bands above those that are summed, and from the atoms' cores where their datasets allow that.", "The mean ε₁ first rises through zero at 0.60 eV, but with an ε₂ of 45 that is too damped to count as a plasmon. The lowest zero that is sharp, or has little loss, is the plasmon at 15.84 eV.", "Up to 8 eV, the mean ε₂ of the transitions between bands has local peaks of 46 at 0.5 eV and 15 at 3.1 eV. It is already over 1 at 0.3 eV, the lowest energy that is looked at, so no onset is given. A clear window, in which it stays under 1 just above the plasmon, is looked for only where the plasmon lies under 5 eV.", "At 633 nm, depending on the polarisation, it reflects 45% across c and 43% along c, a contrast of 3 points by the unrounded values.", "The absorption of a small sphere of it in water has no strong, clear peak between 0.5 and 5 eV, but rises to 47 μm² per μm³ by 5 eV. The sphere's plasmon needs ε₁ near −3.5 and a small ε₂.", "From 3.96 eV to 4.42 eV, ε₁ is negative for one polarisation and positive for another, and that is the widest of several such stretches. But to count as hyperbolic it has to be larger in size than ε₂ in both, and no such range is 0.05 eV wide. Within that stretch it comes nearest at 4.24 eV, where ε is 4.2 + 11i across c and −1.0 + 8.7i along c.", "ε₁ only grazes zero at the plasmon of 15.84 eV, so a small change in ε₁ would remove that crossing. At energies just above the plasmon it stays under 0.02, and it turns negative again at 15.99 eV. Its widest positive stretch after that is from 16.92 eV to the spectrum's end, at 24.00 eV."]}, "run_times": {"this_property": ["r²SCAN single point with independent-particle optics (6 atoms, 640 k-points, 45 empty bands, k·p interpolation between 320 of the k-points): 33 s on 16 vCPUs (Intel Xeon)."]}}